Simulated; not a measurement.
{"formula": "CsRb2PdF5", "space_group": "P4/mbm", "property": "effective masses", "method": {"name": "r²SCAN without spin–orbit coupling or phonons, as the bare bands' conductivity masses, averaged over each edge's carriers at 300 K", "program": "The DFT code and BoltzTraP2 26.3.1"}, "notes": ["A carrier's mass is the harmonic mean over directions.", "The distance to the next band is the least at one k-point, among the states within 0.1 eV of the edge.", "A density-of-states mass gives the effective density of states at 300 K, and can lie under the conductivity mass where a band isn't parabolic.", "Values are capped at 50 mₑ. A heavier mass is only rough, and the interpolation's noise can make it far too light.", "Coordinates of k are in the reciprocal axes of the conventional cell.", "The remaining notes are on the crystal's structure and ground state.", "In our tests on compounds of Rh, Ir, Pd, Pt or Au with oxygen or a halogen, the gap in r²SCAN was typically 30 to 50% narrower than HSE06's, which may itself be too wide."], "caution": "Some of these results are doubtful; see the notes after them.", "values": {"electron_mass_mₑ": "over 50", "electron_masses_by_direction_mₑ": {"in the ab plane": "over 50", "along c": 22}, "electron_density_of_states_mass_mₑ": 32, "effective_density_of_conduction_states_at_300_K_per_cm3": 4.6e+21, "conduction_bottom_at": "R", "distance_to_the_next_conduction_band_eV": 0.0, "hole_mass_mₑ": "over 50", "hole_masses_by_direction_mₑ": {"in the ab plane": "over 50", "along c": "over 50"}, "hole_density_of_states_mass_mₑ": 41, "effective_density_of_valence_states_at_300_K_per_cm3": 6.7e+21, "valence_top_at": "A", "distance_to_the_next_valence_band_eV": 0.0}, "structure": {"cell": {"a": 7.552, "c": 6.399}, "sites": [["Cs", "2a", 0, 0, 0], ["Rb", "4h", 0.1749, 0.6749, 0.5], ["Pd", "2d", 0, 0.5, 0], ["F", "2b", 0, 0, 0.5], ["F", "8k", 0.3697, 0.8697, 0.2163]], "relaxed_in": "r²SCAN", "starting_structure": "a calculated one from the Materials Project"}, "ground_state": {"method": "r²SCAN", "program": "dft", "energy_above_hull_meV_per_atom": 0, "magnetic_order": "none"}, "notes_on_the_results": {"notes": ["The conduction band comes within 0.02 eV of its bottom at a point near k = (0.3, 0.3, 0.5) too.", "Electrons, whose edge lies at R: 310 mₑ in the ab plane and 21.8 along c, with a harmonic mean of 57. Their band comes within 0.02 eV of that edge at a point near k = (0.3, 0.3, 0.5), where the gap counts as direct. Their density-of-states mass, with all bands and valleys, is 32.1 mₑ. Two bands meet at the edge.", "The valence band comes within 0.02 eV of its top at a point near k = (0.3, 0.3, 0.5) too.", "Holes, whose edge lies at A: 70 mₑ in the ab plane and 95 along c, with a harmonic mean of 76. Their band comes within 0.02 eV of that edge at a point near k = (0.3, 0.3, 0.5), where the gap counts as direct. Their density-of-states mass, with all bands and valleys, is 41.3 mₑ. Two bands meet at the edge.", "HSE06 puts a band edge in another valley, so the masses may differ from these.", "The interpolation failed our checks on a uniform k-mesh of 144 points, so these masses are from one of 384, with any finer points near the band edges."], "on_the_method": {"known_error": "We have no test on bands as narrow as its electrons' and holes', whose masses depend strongly on the functional, and whose real carriers often hop as small polarons."}}, "run_times": {"this_property": ["r²SCAN single point with band energies, 3 runs (18 atoms, 36 k-points): from 10 s (bands at 1 k-point) to 16 s (bands at 26 k-points) on 4 vCPUs (AMD EPYC), summing to 38 s.", "r²SCAN single point with band energies, 7 runs (18 atoms, 36 k-points): from 13 s (bands at 54 k-points) to 38 s (bands at 320 k-points) on 16 vCPUs (AMD EPYC), summing to 2.5 min.", "BoltzTraP2, band interpolation and Boltzmann transport, 2 runs (18 atoms, 10 bands): 4 s (186 irreducible k-points) and 7 s (69 irreducible k-points) on 4 vCPUs.", "Together these used 43 vCPU-minutes."]}}